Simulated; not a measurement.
{"formula": "MnSbSe2I", "space_group": "C2/m", "property": "orbital make-up of the electronic states", "method": {"name": "r²SCAN+rVV10, with Löwdin's projections of the states", "program": "our DFT code", "known_error": "In our tests on 61 crystals, our DFT code and VASP agreed within 0.05 eV on a centre and 1 point on a share nine times in ten, but another choice of orbitals often changes a share by 10 to 60% of itself, and typically moves a centre by 0.1 eV, or by 0.3 for an early metal's d and 0.7 for a metal's p."}, "notes": ["Our DFT code projects the states on free atoms' orbitals, made orthogonal by Löwdin's method, and our own script averages over energy, so counts and shares are approximate.", "A shell's centre is the mean energy of the middle 80% of its filled states, over all its element's atoms, and its marks are the means around their 10% and 90% points. Its count includes its share of the bonds, so a formally empty shell has one too.", "The shares of the highest filled and the lowest empty state are means over any states that are degenerate with them. Those within 0.3 eV can differ, since a flatter band nearby can outweigh that state.", "The rest of the states lies in shells that aren't named, such as most elements' outer s, or in no orbital, as between the atoms. Most metals' empty p shells aren't projected on, so their neighbours' counts and shares take in part of that weight.", "These states are calculated without spin–orbit coupling, which would split I 5p, Sb 5p and Se 4p.", "The remaining notes are on the crystal's structure and ground state.", "Without a U, the gap in r²SCAN+rVV10 of a compound with moments on an open d shell can be several times too narrow.", "With spin–orbit coupling a gap in r²SCAN+rVV10 is usually too narrow, so it needn't be nearer the real one than the gap without.", "r²SCAN+rVV10 can choose the wrong magnetic order, or give one to a crystal that really has none."], "caution": "The crystal's structure or ground state is in some doubt; see the notes after the results.", "values": {"filled_shells": {"Mn 3d": {"electrons_per_atom": 5.3, "centre_eV": -2.97, "lower_mark_eV": -4.1, "upper_mark_eV": -1.1}, "Sb 5s": {"electrons_per_atom": 1.9, "centre_eV": -8.59, "lower_mark_eV": -12.8, "upper_mark_eV": -2.0}, "Sb 5p": {"electrons_per_atom": 2.5, "centre_eV": null, "lower_mark_eV": null, "upper_mark_eV": -1.5}, "Se 4p": {"electrons_per_atom": 4.6, "centre_eV": -2.96, "lower_mark_eV": -5.6, "upper_mark_eV": -0.8}, "I 5p": {"electrons_per_atom": 5.5, "centre_eV": -2.35, "lower_mark_eV": -4.3, "upper_mark_eV": -0.8}}, "shares_within_0.3_eV_of_the_valence_band_top_percent": {"I 5p": 39, "Se 4p": 32, "Mn 3d": 22, "Sb 5s": 3, "Sb 5p": 2, "the rest": 2}, "shares_within_0.3_eV_of_the_conduction_band_bottom_percent": {"Sb 5p": 58, "Se 4p": 19, "Mn 3d": 5, "I 5p": 2, "Sb 5s": 1, "the rest": 15}, "shares_of_the_highest_filled_state_percent": {"I 5p": 56, "Mn 3d": 25, "Se 4p": 16, "the rest": 2}, "shares_of_the_lowest_empty_state_percent": {"Sb 5p": 62, "Se 4p": 15, "Mn 3d": 4, "Sb 5s": 1, "I 5p": 1, "the rest": 17}}, "structure": {"cell": {"a": 13.299, "b": 4.03, "c": 10.064, "beta": 91.69}, "sites": [["Mn", "2a", 0, 0, 0], ["Mn", "2c", 0, 0, 0.5], ["Sb", "4i", 0.2938, 0, 0.1849], ["Se", "4i", 0.072, 0, 0.7581], ["Se", "4i", 0.3626, 0, 0.9445], ["I", "4i", 0.3642, 0, 0.5745]], "relaxed_in": "r²SCAN+rVV10", "starting_structure": "a measured one from the Crystallography Open Database"}, "ground_state": {"method": "r²SCAN+rVV10", "program": "our DFT code", "energy_above_hull_meV_per_atom": 0, "magnetic_order": "antiferromagnetic"}, "notes_on_the_results": {"notes": ["Part of Sb 5p lies far down, among the s bands, which pull its lower mark down to −10.8 eV, and can pull its centre too, which comes out at −4.05 eV, so neither is given as a value.", "Energies are from the valence-band top, and states are counted down to −12 eV, or −17 for Sb 5s, Sb 5p, Se 4p and I 5p. A shell may have gaps between its marks, so its centre is a mean and needn't be a level. Weight in a distant band can pull a mark far out, and the centre too.", "The remaining notes are on the crystal's structure and ground state.", "The ground state's band edges weren't searched for again with spin–orbit coupling, so its gap with that may be too wide."]}, "run_times": {"this_property": ["Our DFT code, r²SCAN+rVV10 single point with density of states (20 atoms, 48 k-points, 432-point k-mesh for the density of states, spin-polarised): 3.2 min on 16 vCPUs (AMD EPYC)."]}}